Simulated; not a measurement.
{"formula": "Bi3Ru3O11", "space_group": "Pn-3", "property": "core-level shift in X-ray photoemission", "of": {"line": "Bi 4f", "reference": "bismuth, in space group 166"}, "method": {"name": "r²SCAN without spin–orbit coupling, with a core electron lifted to the Fermi level on one atom in a supercell of 68 atoms, and the valence electrons relaxed (ΔSCF). Our own script subtracts the reference crystal's result", "program": "VASP 6.6.1", "known_error": "Our only tests on magnets were ten lines of Fe, Co, Ni, NiO, Co₃Sn₂S₂, CuBi₂O₄ and VN (to which r²SCAN gives moments), of which divalent Cu's lay 1.5 eV below the measured one, and the others from 0.7 below to 0.4 above, while in ionic oxides without moments most lines were about 1 eV too high."}, "notes": ["The sites of Bi are numbered as the structure lists them, and a value without a site is the mean over its atoms.", "A positive shift is a higher binding energy than the reference's. The initial-state part is from the level's depth in the ground state, and the screening part is positive where the hole is screened less well than in the reference. Satellites, vibrations and surfaces are left out.", "The level's depth is from the crystal's own cell, and the screening part from two runs of the supercell with the same settings, with the hole and without. There the hole's atom is a species of its own, and the others may have softer PAW files.", "The reference was calculated at its measured structure.", "The remaining notes are on the crystal's structure and ground state.", "Without a U, r²SCAN can turn an insulating oxide or halide with moments into a metal.", "The magnetic orders were compared without spin–orbit coupling, which is strong on Ru, and can change which is lowest.", "r²SCAN can give a metal moments that are too large, or that the real one lacks, and can choose the wrong order."], "caution": "Some of these results are doubtful; see the notes after them.", "values": {"binding_energy_from_the_fermi_level_eV": 158.12, "binding_energy_shift_eV": 1.12, "initial_state_part_eV": 0.38, "screening_part_eV": 0.74, "binding_energy_from_the_fermi_level_by_site_eV": {"Bi1": 157.86, "Bi2": 158.25}, "binding_energy_shift_by_site_eV": {"Bi1": 0.86, "Bi2": 1.25}, "initial_state_part_by_site_eV": {"Bi1": 0.25, "Bi2": 0.44}, "screening_part_by_site_eV": {"Bi1": 0.61, "Bi2": 0.81}, "counted_from": "the Fermi level", "reference_counted_from": "the Fermi level"}, "structure": {"origin_choice": 2, "cell": {"a": 9.312}, "sites": [["Bi", "4b", 0, 0, 0], ["Bi", "8e", 0.3837, 0.3837, 0.3837], ["Ru", "12g", 0.113, 0.75, 0.25], ["O", "8e", 0.1475, 0.1475, 0.1475], ["O", "12f", 0.59, 0.25, 0.25], ["O", "24h", 0.0364, 0.1002, 0.7561]], "relaxed_in": "r²SCAN", "starting_structure": "a measured one from the Crystallography Open Database"}, "ground_state": {"method": "r²SCAN", "program": "our DFT code", "energy_above_hull_meV_per_atom": 0, "magnetic_order": "ferrimagnetic", "kind_of_order_is_decided_in_this_method": false}, "notes_on_the_results": {"notes": ["The spins were started in the crystal's ferrimagnetic order. The reference, bismuth, is calculated with no moments allowed, so any shift includes what the moments themselves do.", "A magnetic oxide or halide that has no gap here may be a false metal, whose orbitals can rearrange throughout the supercell once the hole lowers the symmetry, and so make the hole too cheap. A cell of 136 atoms gives the same cost within 0.1 eV, which shows no sign of such a rearrangement. It doesn't tell whether the real crystal has a gap.", "In the supercell of the reference, bismuth, the hole raises the Fermi level by 0.3 eV, so these energies may all be too low by up to that much.", "The remaining notes are on the crystal's structure and ground state.", "The magnetic order is undecided, since the lowest states are too close to rank with confidence.", "In its magnetic order, a distortion shifts atoms by up to 0.03 Å, which is averaged out in the structure that is given."]}, "run_times": {"this_property": ["VASP, r²SCAN ground state with its core levels, 2 runs: 60 s (2 atoms, 15×15×15 k-mesh) and 80 min (68 atoms, 108 k-points, spin-polarised) on 16 vCPUs (AMD EPYC).", "VASP, r²SCAN ΔSCF core-level binding energy from a ground state and a core-hole run, 5 runs: from 3.5 min (32 atoms, 3×3×3 k-mesh) to 6.4 h (136 atoms, 16 k-points, spin-polarised) on 16 vCPUs (AMD EPYC), summing to 14 h.", "Together these used 249 vCPU-hours.", "Its runs, timed or not, include those on its reference."]}}